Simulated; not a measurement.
{"formula": "WCoNi2", "space_group": "I-4m2", "property": "magnetic ground state among collinear orders", "method": {"name": "r²SCAN", "program": "dft", "known_error": "On metals of V to Ni other than oxides and halides in our tests, it told rightly whether a magnet has a net moment or is an antiferromagnet in 82 of 96, made strong magnets' net moments 14% too large on average, and gave moments to 13 of 22 that have no magnetic order. Its competing phases and elements may have used any of our builds. Put on one zero, their energies agreed within 0.13 meV per atom in nine of ten, but about one magnetic run in fifty ended in another state."}, "notes": ["The moments are spins alone, and a site's is that within a sphere whose radius is about 0.4 of its atom's shortest bond.", "A label such as Ni2 counts that element's sites, in the structure's order.", "The values with spin–orbit coupling rest on a further run, with no atom moved and the spins started along c. All the others leave it out.", "r²SCAN puts the magnetic metals Cr, Fe and Co too low in energy beside many of their compounds, so one that has been made can seem unstable, most of all where that element is among its competing phases.", "Plain r²SCAN's moments in the antiferromagnetic metals that we tested were about right where the measured ones are large, but 1 to 2 μB too high where those are about 2 μB or less. Plain r²SCAN also gives moments, small or large, to many metals that have no magnetic order."], "caution": "Some of these results are doubtful; see the notes after them.", "values": {"magnetic_order": "antiferromagnetic", "kind_of_order_is_decided_in_this_method": true, "net_moment_μB_per_formula_unit": 0.0, "site_moments_μB": {"Co": [1.04, -1.04], "Ni2": [0.14, -0.14]}, "with_spin_orbit": {"sizes_of_spin_moments_μB": {"Co": 1.01}}, "without_it_on_the_same_k_points": {"sizes_of_spin_moments_μB": {"Co": 1.04}}, "list_of_orders": [{"order": "the ground state's order (spins opposed in none of the Co–Co pairs at 3.58 Å, all at 4.39 Å and none at 7.17 Å)", "energy_meV_per_magnetic_atom": -26}, {"order": "spins opposed in half of the Co–Co pairs at 3.58 Å, 3/4 at 4.39 Å and 2/3 at 7.17 Å", "energy_meV_per_magnetic_atom": -17.3}, {"order": "spins opposed in half of the Co–Co pairs at 3.58 Å, half at 4.39 Å and 1/3 at 7.17 Å", "energy_meV_per_magnetic_atom": -16.9}, {"order": "spins opposed in all of the Co–Co pairs at 3.58 Å, half at 4.39 Å and 1/3 at 7.17 Å", "energy_meV_per_magnetic_atom": -6.7}, {"order": "parallel spins (0.6 μB on Co)", "energy_meV_per_magnetic_atom": 0}]}, "structure": {"cell": {"a": 3.594, "c": 7.171}, "sites": [["W", "2a", 0, 0, 0], ["Co", "2c", 0, 0.5, 0.25], ["Ni", "2b", 0, 0, 0.5], ["Ni", "2d", 0, 0.5, 0.75]], "relaxed_in": "r²SCAN", "starting_structure": "a calculated one from the Alexandria database"}, "ground_state": {"method": "r²SCAN", "program": "dft", "energy_above_hull_meV_per_atom": 61}, "notes_on_the_results": {"notes": ["By their coarse meshes of k-points, the list's energies can be several meV off.", "Spins are parallel out to 3.59 Å, and opposed in all of the Co–Co pairs at 4.39 Å and in none at 5.08 Å. The spins form alternating (001) layers, 3.6 Å apart.", "This is the lowest state found from eight collinear starts. The list's distances and energies, per Co, are from rougher runs with fewer k-points, on the structure relaxed from parallel spins. With the two compared states relaxed and with the full k-points, this state lies 26 meV per Co below parallel spins. The list leaves out further states, from −5.3 up."]}}